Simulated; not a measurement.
{"formula": "CdP4", "space_group": "P2_1/c", "property": "orbital make-up of the electronic states", "method": {"name": "r²SCAN, with Löwdin's projections of the states", "program": "our DFT code", "known_error": "In our tests on 61 crystals, our DFT code and VASP agreed within 0.05 eV on a centre and 1 point on a share nine times in ten, but another choice of orbitals often changes a share by 10 to 60% of itself, and typically moves a centre by 0.1 eV, or by 0.3 for an early metal's d and 0.7 for a metal's p."}, "notes": ["Our DFT code projects the states on free atoms' orbitals, made orthogonal by Löwdin's method, and our own script averages over energy, so counts and shares are approximate.", "A shell's centre is the mean energy of the middle 80% of its filled states, over all its element's atoms, and its marks are the means around their 10% and 90% points. Its count includes its share of the bonds, so a formally empty shell has one too.", "In our tests against measurement (in arXiv:1505.05245 and arXiv:2007.11150), r²SCAN put the d states of Zn and Cd 1.6 to 3.2 eV too high.", "Energies are from the valence-band top, and states are counted down to −17 eV. A shell may have gaps between its marks, so its centre is a mean and needn't be a level. Weight in a distant band can pull a mark far out, and the centre too.", "The shares of the highest filled and the lowest empty state are means over any states that are degenerate with them. Those within 0.3 eV can differ, since a flatter band nearby can outweigh that state.", "The rest of the states lies in shells that aren't named, such as most elements' outer s, or in no orbital, as between the atoms. Most metals' empty p shells aren't projected on, so their neighbours' counts and shares take in part of that weight."], "values": {"filled_shells": {"Cd 4d": {"electrons_per_atom": 10.0, "centre_eV": -9.04, "lower_mark_eV": -9.5, "upper_mark_eV": -8.6}, "P 3p": {"electrons_per_atom": 3.6, "centre_eV": -4.54, "lower_mark_eV": -10.2, "upper_mark_eV": -1.4}}, "shares_within_0.3_eV_of_the_valence_band_top_percent": {"P 3p": 85, "Cd 4d": 3, "the rest": 12}, "shares_within_0.3_eV_of_the_conduction_band_bottom_percent": {"P 3p": 68, "Cd 4d": 1, "the rest": 31}, "shares_of_the_highest_filled_state_percent": {"P 3p": 85, "Cd 4d": 4, "the rest": 10}, "shares_of_the_lowest_empty_state_percent": {"P 3p": 70, "Cd 4d": 1, "the rest": 30}}, "structure": {"cell": {"a": 5.289, "b": 5.176, "c": 7.66, "beta": 99.41}, "sites": [["Cd", "2a", 0, 0, 0], ["P", "4e", 0.2623, 0.2104, 0.7519], ["P", "4e", 0.3995, 0.602, 0.1003]], "relaxed_in": "r²SCAN", "starting_structure": "a measured one from the Crystallography Open Database"}, "ground_state": {"method": "r²SCAN", "program": "our DFT code", "energy_above_hull_meV_per_atom": 0, "magnetic_order": "none"}, "notes_on_the_results": {"notes": ["The remaining notes are on the crystal's structure and ground state.", "At its size, the gap in r²SCAN is typically 20 to 40% too narrow, by our tests, and can be under half the real one."]}, "run_times": {"this_property": ["Our DFT code, r²SCAN single point with density of states (10 atoms, 144 k-points, 968-point k-mesh for the density of states): 19 s on 16 vCPUs (AMD EPYC)."]}}